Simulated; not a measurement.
{"material": "amorphous Si₆₄H₂₇N₉ at 2.093 g/cm³", "nominal_atomic_percent": {"H": 27.0, "N": 9.0, "Si": 64.0}, "how_its_cells_were_made": "Learned potentials (NEPs) cooled 6 melts of about 122 atoms (starting temperature 2600 to 3000 K) at 6.6 to 96 K/ps, at the stated density. Of several coolings of each, the amorphous one of lowest energy was annealed by the learned potential PET-MAD. The amorphous ones were 6 from NEP89. VASP, in r²SCAN+rVV10 without spin, then relaxed each glass's atoms at 0 K. Springs hindered gas molecules from forming while it was hot. The density is an input. So fast a quench leaves far more dangling bonds than a real film has, and the composition may really crystallise or unmix.", "cell": "Number 3 of 6. One cell's values scatter about the glass's.", "atoms_in_the_cell": {"H": 33, "N": 11, "Si": 79}, "structure": {"method": "A learned potential's quench, last relaxed in r²SCAN+rVV10 by our DFT code.", "cubic_cell_side_angstrom": 12.405, "positions_angstrom": {"H": [[7.72, 2.43, 0.81], [12.15, 5.83, 4.92], [5.9, 2.92, 2.74], [3.98, 4.33, 10.42], [7.69, 1.97, 2.92], [3.52, 3.93, 7.26], [11.7, 12.36, 3.28], [10.32, 0.77, 5.27], [6.01, 5.61, 0.93], [10.94, 9.73, 7.09], [4.67, 3.63, 1.16], [11.29, 0.76, 1.43], [3.82, 1.91, 2.69], [4.33, 5.23, 8.76], [7.06, 7.61, 3.55], [5.89, 2.29, 11.65], [3.11, 12.34, 0.66], [5.49, 10.47, 0.65], [9.21, 12.28, 2.56], [10.9, 8.9, 1.62], [0.65, 2.37, 11.02], [2.67, 2.57, 8.92], [8.22, 5.58, 11.99], [1.41, 0.87, 1.91], [10.13, 3.91, 0.61], [3.93, 1.97, 10.88], [2.91, 2.01, 0.66], [5.83, 0.94, 1.25], [10.18, 5.76, 11.36], [11.92, 1.46, 5.4], [7.94, 3.51, 10.62], [6.04, 7.45, 11.79], [6.52, 5.12, 9.03]], "N": [[5.69, 5.32, 6.55], [8.65, 8.08, 0.44], [2.15, 1.36, 4.36], [0.12, 11.89, 3.65], [5.02, 5.9, 3.78], [9.35, 6.01, 1.99], [6.61, 6.23, 1.45], [11.11, 0.56, 11.2], [4.68, 3.32, 4.92], [4.91, 8.35, 2.33], [7.29, 4.32, 4.41]], "Si": [[12.1, 3.49, 7.48], [0.91, 11.96, 6.9], [5.68, 4.75, 4.9], [4.6, 6.16, 7.62], [0.6, 10.44, 0.51], [10.5, 4.71, 1.81], [1.97, 4.41, 2.62], [3.1, 6.96, 12.06], [2.48, 6.85, 7.13], [11.26, 12.14, 0.34], [3.33, 3.12, 6.03], [5.11, 10.04, 2.51], [8.81, 8.41, 5.52], [9.41, 8.83, 1.86], [3.43, 1.46, 9.57], [4.18, 9.45, 5.78], [2.71, 11.23, 12.15], [2.62, 7.71, 5.04], [8.19, 6.43, 0.8], [5.94, 7.01, 2.81], [6.79, 4.55, 7.67], [3.29, 6.13, 3.47], [12.23, 1.24, 8.13], [8.9, 5.25, 7.13], [0.18, 1.09, 10.41], [6.72, 1.51, 0.2], [10.14, 3.98, 8.58], [6.9, 2.21, 7.97], [7.55, 1.38, 5.9], [0.89, 5.5, 8.13], [11.84, 6.85, 3.85], [6.64, 9.43, 5.91], [2.94, 4.69, 11.42], [7.75, 12.16, 11.46], [9.51, 8.87, 11.53], [1.62, 3.05, 4.48], [5.86, 0.35, 4.7], [4.95, 2.19, 3.6], [0.86, 5.23, 10.48], [3.21, 3.44, 0.9], [1.64, 9.36, 2.33], [0.02, 9.1, 9.41], [11.61, 7.06, 8.55], [2.67, 0.83, 5.97], [6.79, 10.8, 3.92], [3.27, 8.95, 7.9], [8.83, 8.9, 9.2], [3.15, 10.82, 3.34], [3.31, 7.74, 1.81], [4.78, 10.29, 11.63], [12.25, 10.86, 5.03], [8.89, 10.88, 2.99], [0.2, 5.76, 1.82], [5.23, 8.12, 8.79], [11.93, 8.81, 11.63], [9.34, 12.38, 6.07], [1.64, 0.2, 3.21], [11.87, 2.95, 5.25], [9.93, 10.39, 5.06], [5.22, 0.57, 8.42], [9.49, 6.96, 3.58], [8.07, 2.76, 4.12], [1.69, 10.5, 8.58], [0.76, 6.92, 12.11], [8.85, 5.09, 4.82], [6.11, 11.37, 9.93], [9.53, 7.42, 7.52], [10.64, 10.2, 8.49], [10.98, 5.42, 10.16], [9.57, 0.67, 10.33], [10.22, 0.04, 8.22], [10.23, 3.49, 3.79], [2.02, 12.13, 10.19], [9.27, 10.9, 0.27], [6.83, 9.74, 8.36], [4.51, 11.86, 6.35], [4.88, 8.04, 11.06], [8.59, 2.62, 9.61], [0.68, 8.74, 4.34]]}}, "density": {"method": "It's an input.", "g_per_cm3": 2.09}, "pressure": {"method": "The static pressure at that density, in r²SCAN+rVV10 by our DFT code.", "known_error": "It was within 1.5 GPa of VASP's in 19 films. It depends on the quench, and isn't a prediction of a deposited film's stress.", "gpa": 2.2}, "thermal_conductivity": {"method": "Calculated by the harmonic theory of Allen and Feldman, in r²SCAN+rVV10 without spin, by our plane-wave PAW DFT code. That relaxed the cell's atoms again at its volume, to 0.003 eV/Å, and found its force constants by perturbation theory, at 500 eV and the k-point (¼, ¼, ¼). They were interpolated to 4×4×4 wavevectors, with the long-ranged forces of the Born charges. A mode's diffusivity sums its couplings to the others by the heat flux, and we gave that sum's delta function a Gaussian's standard deviation of 1.2 meV, which is four spacings of the lower half of the modes. The modes have Bose–Einstein statistics, and the structure is frozen at every temperature. Anharmonicity, the long free paths of sound waves, any electrons' heat and a film's interfaces are left out.", "known_error": "It failed its check, and can read far too low. For 17 films of silicon nitride, silicon and carbon at room temperature, it gave a median 0.7 of the measured value, and 0.4 to 1.0 for eight in ten. It told them apart no better than one constant does. Hydrogenated silicon came out at a third of the measured value, and a bulk diamond-like carbon at under a tenth. Three carbon films read 0.8 to 1.5 at room temperature, and 0.4 to 0.9 at 100 K.", "at_300_k_w_per_m_k": 0.564, "along_x_y_and_z_at_300_k_w_per_m_k": [0.629, 0.542, 0.52], "by_temperature_w_per_m_k": {"100 K": 0.338, "150 K": 0.44, "200 K": 0.501, "250 K": 0.539, "300 K": 0.564, "400 K": 0.592, "500 K": 0.607, "600 K": 0.616}}, "dielectric_response": {"method": "Perturbation theory in r²SCAN+rVV10 by our DFT code, on a shifted 2×2×2 mesh, with the ions' part from the harmonic modes at Γ. One soft mode can dominate that part in a cell.", "known_error": "These weren't checked against measurements, and defect levels in a quenched cell's gap can inflate them. In 16 cells the electronic constant was a median 7% above that of a method in VASP, and the static one 11%.", "electronic_dielectric_constant": 10.7, "static_dielectric_constant": 13.2, "mean_born_charges_e": {"H": -0.53, "N": -2.92, "Si": 0.63}}, "run_times": ["r²SCAN+rVV10 relaxation, perturbation theory with a field and Allen–Feldman sums in our DFT code (123 atoms): 2,046 s on 16 vCPUs (AMD EPYC)."]}